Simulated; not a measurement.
{"formula": "NaBaTaS4", "space_group": "P2_1/c", "property": "relaxed structure and formation energy", "method": {"name": "r²SCAN+rVV10", "program": "dft"}, "notes": ["A learned potential took the relaxation's first steps, and DFT finished it. No distortion of lower symmetry was looked for, except any that an order of spins or orbitals brings, so the crystal may be unstable against one.", "The values with spin–orbit coupling rest on a further run, with no atom moved. All the others leave it out.", "The hull is built from a list of measured and predicted phases of these elements, in the same method. Most of those were relaxed by a learned potential and then loosely by DFT, which in a few left the potential's cell as it was.", "In our tests the cohesive energies of 22 transition metals missed by 0.4 eV per atom on average, and a compound carries its elements' errors in proportion.", "A label such as S1 counts that element's sites, in the structure's order.", "The formation energy is relative to bcc Na, bcc Ba, bcc Ta and orthorhombic S₈.", "Our list of phases has no other structure of this formula, so none was compared.", "The gap in r²SCAN+rVV10 is typically 20 to 30% too narrow, by our tests."], "structure": {"cell": {"a": 6.694, "b": 9.445, "c": 12.465, "beta": 110.65}, "sites": [["Na", "4e", 0.2356, 0.1121, 0.4754], ["Ba", "4e", 0.3842, 0.6219, 0.6549], ["Ta", "4e", 0.1141, 0.617, 0.3151], ["S", "4e", 0.1865, 0.074, 0.9313], ["S", "4e", 0.2045, 0.5634, 0.16], ["S", "4e", 0.2392, 0.1607, 0.2391], ["S", "4e", 0.3193, 0.6971, 0.9087]], "relaxed_in": "r²SCAN+rVV10", "before_relaxation": {"source": "a guess, made by putting other elements into another crystal's structure, and relaxing or resizing it with learned potentials", "space_group": "P2_1/c", "cell": {"a": 6.745, "b": 9.549, "c": 12.54, "beta": 110.91}, "sites": [["Na", "4e", 0.239, 0.1097, 0.477], ["Ba", "4e", 0.3854, 0.6197, 0.6547], ["Ta", "4e", 0.1115, 0.6194, 0.3132], ["S", "4e", 0.1856, 0.0699, 0.9292], ["S", "4e", 0.2021, 0.5679, 0.159], ["S", "4e", 0.2417, 0.161, 0.2423], ["S", "4e", 0.3161, 0.6969, 0.9068]]}}, "values": {"formation_energy_eV_per_atom": -1.65, "energy_above_hull_meV_per_atom": 0, "cohesive_energy_eV_per_atom": 5.08, "band_gap_eV": 2.95, "gap_is_direct": false, "least_direct_gap_eV": 2.96, "density_g_per_cm3": 4.23, "volume_Å3_per_atom": 26.34, "magnetic_order": "none", "formation_energy_with_spin_orbit_eV_per_atom": -1.649, "band_gap_with_spin_orbit_eV": 2.93, "least_direct_gap_with_spin_orbit_eV": 2.94, "dimensions_of_bonding": 3, "is_polar": false, "nearest_neighbours_Å": {"Ta–S": 2.26, "Na–S": 2.87, "Ba–S": 3.14}, "neighbours": {"Na": "6 S at 2.87 to 3.14 Å", "Ba": "9 S at 3.14 to 3.61 Å", "Ta": "4 S (2 at 2.26 and 2 at 2.28 Å) [TaS₄ tetrahedron]", "S1": "1 Ta at 2.26 Å, 1 Na at 3.01 Å and 3 Ba (1 at 3.22, 1 at 3.43 and 1 at 3.61 Å)", "S2 and S4": "1 Ta at 2.28 Å, 2 Na at 2.87 to 3.14 Å and 2 Ba at 3.22 to 3.42 Å", "S3": "1 Ta at 2.26 Å, 1 Na at 2.99 Å and 2 Ba at 3.14 and 3.16 Å"}, "shortest_distances_of_other_pairs_Å": {"Na–Ta": 3.55, "Ba–Ta": 3.95, "Na–Na": 3.98}, "lowest_mixture_of_other_formulas": [{"formula": "Ba3Ta2S8", "space_group": "P2/m", "share_of_atoms": 0.619, "formation_energy_eV_per_atom": -1.834, "structure_is_from": "the Materials Project"}, {"formula": "Na3TaS4", "space_group": "Fdd2", "share_of_atoms": 0.381, "formation_energy_eV_per_atom": -1.339, "structure_is_from": "the Materials Project"}], "energy_above_that_mixture_meV_per_atom": -4}, "notes_on_the_results": {"notes": ["Through its 6 S, Na shares a face with 1 Ba, edges with 2 Na, 4 Ba and 1 Ta, and corners with 2 Ba and 4 Ta. Through its 9 S, Ba shares a face with 1 Na, edges with 4 Na, 4 Ba and 4 Ta, and corners with 2 Na, 4 Ba and 1 Ta. Through its 4 S, Ta shares edges with 1 Na and 4 Ba, and corners with 4 Na and 1 Ba.", "The relaxed crystal is itself among the listed phases, one built by analogy with a form of NaBaVS₄.", "No moments survive from a start with parallel spins.", "The band gap is indirect, from a point near k = (0.5, 0.42, 0) to a point near k = (0.43, 0, −0.58). The least direct gap lies at a point near k = (0.39, 0, −0.53). Here k is in the reciprocal axes of the conventional cell."], "on_the_method": {"known_error": "On compounds with a large volume per atom in our tests, it missed measured formation enthalpies by 0.06 eV per atom and volumes by 1.7% on average. Its competing phases and elements may have used any of our builds. Put on one zero, their energies agreed within 0.13 meV per atom in nine of ten, but about one magnetic run in fifty ended in another state."}}, "run_times": {"relaxation_and_ground_state": ["The learned potential PET-MAD, first guess at the structure, which DFT may not use (28 atoms): 12 s on 4 vCPUs (AMD EPYC).", "r²SCAN+rVV10 single point, 2 runs (28 atoms): 13 s (16 k-points, spin-polarised) and 28 s (60 k-points) on 16 vCPUs (Intel Xeon).", "r²SCAN+rVV10 single point (28 atoms, 12 k-points): 21 s on 4 vCPUs (Intel Xeon).", "r²SCAN+rVV10 relaxation (28 atoms, 16 k-points, 6 steps): 26 s on 16 vCPUs (Intel Xeon).", "r²SCAN+rVV10 single point with band energies, 3 runs (28 atoms, 16 k-points): from 22 s (bands at 47 k-points) to 42 s (bands at 39 k-points) on 16 vCPUs (Intel Xeon), summing to 95 s.", "r²SCAN+rVV10+SOC single point with band energies (28 atoms, 12 k-points, bands at 15 k-points): 34 s on 16 vCPUs (Intel Xeon).", "Together these used 54 vCPU-minutes."]}}